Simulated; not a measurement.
{"material": "amorphous SiO₂/largely crystalline HfO₂ with an oxide layer of 75% Ti and 25% Ce", "family": "dipole layers between amorphous silica and largely crystalline hafnia", "design": {"dopant": "Ti", "codopant": "Ce", "share": 25}, "added_cations_1e14_per_cm2": {"Ce": 1.81, "Ti": 5.44}, "method": "Learned potentials made this structure. NEP89 quenched the two films, and PET-MAD relaxed them, and then, with every mass set to 25 u, melted the middle of the stack at 5000 K, held it at 3200 K for 4.5 ps, cooled it to 1400 K in 9 ps and then to 100 K, and relaxed it. r²SCAN at 500 eV (PAW, Γ point, dipole correction) then relaxed it for up to 12 steps, towards 0.12 eV/Å. Atoms tagged 0 stayed where the potentials put them, and those tagged 2 moved as one body. The undoped stacks' and crystalline oxides' values were calculated beforehand in the DFT code, with the same PAW files. A threshold shift is the vacuum step of a blank, which is the same stack with a layer of HfO₂, less this stack's.", "check_against_measurements": "This method missed its check: for six elements, differences between mean shifts were 0.32 V off, where 0.25 was allowed and predicting no change gives 0.44. That supports a large change's direction, and not its size. The other quantities are unchecked. No measured shift was compared for Ce. Measured with Ti alone, in other stacks: about +0.25 V for 1 nm of its oxide (Maeng et al., Applied Physics Letters 96, 082905, 2010).", "limits": "There is no silicon channel, gate metal or fixed charge, and the layer was put at the interface by hand. The potentials have no explicit long-range electrostatics. PET-MAD's energies favour large dipoles more than r²SCAN's do, so it probably exaggerates differences between layers. The slab's free faces can set its gap. The melt's height is fixed by an assumed volume for each oxide, which the added thickness mostly repeats.", "note": "This is one small glass. Its step scatters from glass to glass by 0.6 to 1.2 V, depending on the layer, so only the mean of many is a prediction. A state's shares are as the DFT code divides it among the atoms, and another division would give other shares.", "zero_of_the_shifts": "The blank only adds HfO₂ to HfO₂, which should shift nothing, yet its vacuum step lies 0.26 ± 0.05 V from that of the stack with no layer, for an unknown cause. So the zero of these shifts is unsure by about that much, and those from the blank were mostly more negative than the measured ones.", "threshold_shift_of_all_cells_V": {"mean": -0.278, "standard_error": 0.061, "cells": 122, "mean_from_the_stack_with_no_layer": -0.015}, "r2SCAN": {"vacuum_step_hafnia_less_silica_eV": -1.331, "slab_gap_eV": 1.73, "highest_filled_state_shares": {"Si": 0.0, "O": 0.95, "Hf": 0.04, "Ti": 0.0, "Ce": 0.0}, "lowest_empty_state_shares": {"Si": 0.0, "O": 0.04, "Hf": 0.0, "Ti": 0.0, "Ce": 0.96}, "threshold_shift_V": 0.17, "largest_force_left_eV_per_angstrom": 0.109, "dopants": {"Ce": {"effective_coordination_number": 5.75, "oxygen_bond_angstrom": 2.294, "share_of_its_oxygens_on_Si": 0.0, "share_of_its_oxygens_on_Hf": 0.83}, "Ti": {"effective_coordination_number": 4.56, "oxygen_bond_angstrom": 1.88, "share_of_its_oxygens_on_Si": 0.24, "share_of_its_oxygens_on_Hf": 0.52}}, "Si_O_Si_bridges": 44, "oxygens_on_one_Si": 8, "O_O_bonds": 0}, "structure_from_the_learned_potentials": {"cell_angstrom": [10.5, 10.5, 30.0], "elements": "Si Si O O Si O Si O Si Si O O O O O O Si O O Si O O Si O O O O O Si O O O O Si O O Si Si O O Si O Si Si O O Si Si O O O O O O Si O O O O O O O Si O O Si O Si Si O O Si O O O O O O Hf O Hf O O O Hf O O O O O O O Hf O O Hf O O O Hf O Hf Hf Hf Hf O Hf O Hf Hf O Hf O O O O O Hf O O Hf Hf O O Hf Hf O O O O O O O O O Hf Hf O O O Hf O Hf Hf O O Ti Ti O O Ce O O O Ti O O O O O Ti Ti Ce O O O O Ti", "tags": "010100001110000111011110010011111110011000011100010101100011100111101110222111122111211111221222111121221221211221212112212121111211122211211112111111111111111111111111", "positions_angstrom": [[4.026, 0.804, 6.446], [8.274, 2.472, 12.216], [7.85, 9.579, 5.6], [7.646, 6.896, 10.342], [6.425, 9.243, 6.358], [7.815, 1.216, 8.814], [9.622, 6.257, 6.276], [5.628, 2.714, 9.094], [4.652, 7.889, 11.094], [2.752, 2.586, 10.835], [1.071, 5.489, 11.975], [0.784, 2.546, 5.755], [5.471, 4.987, 5.807], [0.204, 5.222, 5.575], [9.85, 6.064, 7.894], [5.227, 7.605, 9.591], [6.769, 1.886, 9.854], [1.944, 10.051, 9.985], [6.724, 6.075, 7.868], [6.389, 6.47, 9.393], [10.326, 4.38, 9.999], [2.246, 2.065, 9.403], [0.332, 4.099, 11.528], [9.876, 7.841, 5.928], [8.093, 5.905, 5.766], [0.595, 9.526, 17.054], [2.8, 4.302, 5.695], [1.184, 4.244, 7.768], [7.422, 7.23, 11.939], [6.025, 0.78, 10.779], [1.553, 6.258, 9.491], [2.143, 9.99, 12.82], [5.243, 0.488, 13.343], [4.767, 4.056, 9.375], [5.769, 5.123, 10.023], [3.598, 0.368, 7.98], [8.024, 10.09, 8.724], [1.805, 6.633, 11.064], [3.748, 2.515, 15.153], [4.524, 2.376, 6.29], [1.084, 0.961, 6.059], [5.212, 10.276, 5.974], [9.383, 9.387, 6.17], [8.828, 9.929, 11.697], [3.095, 3.726, 17.29], [3.63, 3.9, 10.513], [1.238, 4.073, 6.156], [2.177, 0.593, 8.768], [4.113, 4.438, 7.947], [3.642, 1.499, 11.59], [6.049, 7.687, 5.959], [1.556, 5.26, 15.057], [2.629, 0.649, 5.578], [8.206, 9.603, 10.234], [4.805, 0.404, 11.78], [6.734, 9.429, 7.96], [9.28, 9.691, 7.775], [1.032, 0.646, 7.646], [7.686, 2.843, 10.76], [1.457, 2.949, 11.699], [1.065, 8.014, 11.386], [10.432, 10.447, 5.477], [4.257, 4.004, 6.39], [8.349, 0.842, 12.355], [7.718, 5.959, 12.839], [1.351, 9.598, 11.449], [10.382, 10.242, 11.532], [0.467, 5.274, 8.788], [7.366, 9.318, 16.097], [8.396, 8.512, 12.471], [3.381, 6.907, 11.364], [6.55, 6.152, 6.273], [5.498, 9.763, 23.711], [7.964, 8.344, 22.368], [2.949, 9.886, 23.824], [8.416, 4.529, 17.991], [9.52, 5.717, 14.528], [0.247, 1.239, 21.813], [0.566, 1.364, 19.63], [10.472, 9.914, 23.867], [9.8, 1.34, 23.514], [0.41, 4.887, 18.796], [0.286, 8.182, 21.899], [2.032, 6.666, 20.077], [9.567, 4.677, 23.381], [10.045, 7.089, 16.612], [0.195, 8.874, 14.199], [9.379, 7.29, 19.435], [7.431, 9.982, 20.236], [0.069, 4.925, 21.629], [3.06, 6.544, 23.752], [7.988, 4.492, 22.197], [4.498, 9.916, 17.804], [0.564, 3.003, 23.661], [8.433, 6.369, 23.842], [6.72, 9.948, 22.141], [7.226, 6.109, 20.174], [5.812, 4.065, 17.687], [5.427, 4.968, 21.745], [2.452, 1.812, 16.64], [5.528, 1.287, 21.905], [3.924, 7.9, 19.916], [4.203, 8.226, 23.263], [1.893, 2.999, 22.135], [9.304, 7.631, 14.844], [2.716, 8.253, 21.848], [1.605, 9.949, 22.218], [5.448, 8.07, 21.541], [4.255, 1.04, 23.515], [7.81, 1.31, 19.202], [3.013, 8.6, 18.273], [9.625, 8.019, 23.419], [0.373, 6.429, 23.723], [4.287, 5.939, 19.29], [2.794, 4.791, 21.908], [6.76, 4.711, 15.398], [5.781, 1.73, 24.523], [4.645, 1.502, 19.953], [1.052, 0.883, 15.358], [8.651, 2.949, 24.223], [6.929, 6.318, 22.325], [9.28, 4.727, 19.83], [8.039, 0.859, 22.793], [8.181, 1.778, 17.317], [4.323, 4.927, 23.417], [5.755, 4.586, 19.663], [4.3, 9.996, 20.1], [8.983, 3.497, 15.533], [5.582, 8.246, 18.645], [3.479, 3.004, 23.586], [9.292, 2.677, 19.945], [4.059, 3.443, 19.852], [3.568, 0.151, 15.992], [5.552, 6.756, 23.699], [2.733, 1.135, 21.994], [1.686, 6.453, 22.154], [9.929, 0.598, 16.68], [3.238, 1.087, 18.366], [6.011, 4.282, 24.203], [1.334, 10.068, 20.171], [2.528, 4.778, 19.081], [4.312, 5.543, 15.535], [7.524, 8.149, 19.315], [6.84, 2.797, 23.283], [6.062, 2.33, 15.827], [8.584, 10.194, 15.464], [2.726, 6.412, 15.741], [7.531, 3.457, 16.706], [6.59, 2.734, 20.099], [1.625, 3.044, 20.137], [0.718, 8.085, 18.541], [7.879, 9.013, 17.615], [9.594, 3.476, 12.401], [5.86, 7.616, 12.137], [4.729, 3.92, 16.145], [4.286, 9.444, 11.304], [0.665, 2.074, 17.634], [2.624, 8.134, 15.137], [2.04, 6.189, 17.438], [5.86, 0.861, 18.507], [1.712, 9.647, 14.599], [7.987, 4.604, 14.115], [0.006, 4.955, 16.466], [7.315, 3.053, 13.35], [9.58, 0.29, 18.788], [5.901, 10.022, 16.118], [7.402, 7.937, 15.272], [5.04, 1.047, 15.063]]}, "structure_after_r2SCAN": {"cell_angstrom": [10.5, 10.5, 30.0], "elements": "Si Si O O Si O Si O Si Si O O O O O O Si O O Si O O Si O O O O O Si O O O O Si O O Si Si O O Si O Si Si O O Si Si O O O O O O Si O O O O O O O Si O O Si O Si Si O O Si O O O O O O Hf O Hf O O O Hf O O O O O O O Hf O O Hf O O O Hf O Hf Hf Hf Hf O Hf O Hf Hf O Hf O O O O O Hf O O Hf Hf O O Hf Hf O O O O O O O O O Hf Hf O O O Hf O Hf Hf O O Ti Ti O O Ce O O O Ti O O O O O Ti Ti Ce O O O O Ti", "tags": "010100001110000111011110010011111110011000011100010101100011100111101110222111122111211111221222111121221221211221212112212121111211122211211112111111111111111111111111", "positions_angstrom": [[4.026, 0.804, 6.446], [8.278, 2.522, 12.202], [7.85, 9.579, 5.6], [7.626, 6.94, 10.33], [6.425, 9.243, 6.358], [7.815, 1.216, 8.814], [9.622, 6.257, 6.276], [5.628, 2.714, 9.094], [4.636, 7.935, 11.057], [2.751, 2.605, 10.832], [1.076, 5.515, 11.963], [0.784, 2.546, 5.755], [5.471, 4.987, 5.807], [0.204, 5.222, 5.575], [9.85, 6.064, 7.894], [5.206, 7.613, 9.561], [6.782, 1.905, 9.85], [1.938, 10.034, 9.966], [6.724, 6.075, 7.868], [6.374, 6.483, 9.384], [10.335, 4.378, 9.998], [2.232, 2.059, 9.416], [0.345, 4.122, 11.526], [9.876, 7.841, 5.928], [8.093, 5.905, 5.766], [0.639, 9.604, 16.983], [2.8, 4.302, 5.695], [1.184, 4.244, 7.768], [7.398, 7.297, 11.918], [6.05, 0.812, 10.797], [1.54, 6.277, 9.483], [2.149, 10.026, 12.782], [5.253, 0.5, 13.325], [4.772, 4.062, 9.371], [5.766, 5.136, 10.024], [3.598, 0.368, 7.98], [8.024, 10.09, 8.724], [1.792, 6.666, 11.049], [3.781, 2.57, 15.12], [4.524, 2.376, 6.29], [1.084, 0.961, 6.059], [5.212, 10.276, 5.974], [9.383, 9.387, 6.17], [8.825, 9.979, 11.692], [3.078, 3.792, 17.245], [3.623, 3.914, 10.497], [1.238, 4.073, 6.156], [2.177, 0.593, 8.768], [4.113, 4.438, 7.947], [3.648, 1.529, 11.592], [6.049, 7.687, 5.959], [1.572, 5.393, 15.0], [2.629, 0.649, 5.578], [8.202, 9.623, 10.24], [4.808, 0.434, 11.764], [6.734, 9.429, 7.96], [9.28, 9.691, 7.775], [1.032, 0.646, 7.646], [7.704, 2.876, 10.741], [1.463, 2.972, 11.708], [1.028, 8.032, 11.388], [10.432, 10.447, 5.477], [4.257, 4.004, 6.39], [8.364, 0.895, 12.358], [7.7, 6.029, 12.823], [1.334, 9.614, 11.429], [10.378, 10.281, 11.519], [0.467, 5.274, 8.788], [7.372, 9.353, 16.073], [8.382, 8.564, 12.476], [3.363, 6.963, 11.336], [6.55, 6.152, 6.273], [5.496, 9.794, 23.675], [7.961, 8.375, 22.332], [2.946, 9.918, 23.788], [8.415, 4.584, 17.972], [9.52, 5.792, 14.487], [0.246, 1.284, 21.774], [0.568, 1.405, 19.587], [10.469, 9.946, 23.831], [9.797, 1.372, 23.478], [0.43, 4.92, 18.741], [0.279, 8.203, 21.863], [2.032, 6.714, 20.03], [9.564, 4.709, 23.345], [10.038, 7.181, 16.549], [0.209, 8.94, 14.168], [9.368, 7.296, 19.367], [7.456, 10.009, 20.207], [0.07, 4.959, 21.587], [3.057, 6.576, 23.716], [7.985, 4.523, 22.161], [4.506, 9.963, 17.773], [0.561, 3.034, 23.624], [8.43, 6.401, 23.806], [6.717, 9.98, 22.105], [7.207, 6.15, 20.143], [5.807, 4.093, 17.651], [5.426, 4.985, 21.71], [2.476, 1.87, 16.611], [5.525, 1.319, 21.869], [3.919, 7.935, 19.88], [4.2, 8.258, 23.226], [1.89, 3.03, 22.099], [9.29, 7.704, 14.769], [2.713, 8.285, 21.812], [1.602, 9.981, 22.182], [5.433, 8.099, 21.509], [4.252, 1.072, 23.479], [7.822, 1.33, 19.156], [3.02, 8.659, 18.253], [9.622, 8.05, 23.383], [0.37, 6.461, 23.687], [4.3, 5.98, 19.238], [2.791, 4.823, 21.871], [6.764, 4.769, 15.371], [5.778, 1.762, 24.487], [4.661, 1.545, 19.918], [1.07, 0.969, 15.3], [8.648, 2.981, 24.187], [6.926, 6.35, 22.288], [9.307, 4.761, 19.787], [8.036, 0.891, 22.757], [8.206, 1.84, 17.282], [4.32, 4.959, 23.38], [5.757, 4.621, 19.633], [4.314, 10.039, 20.072], [8.994, 3.58, 15.503], [5.581, 8.292, 18.624], [3.477, 3.036, 23.549], [9.304, 2.701, 19.895], [4.061, 3.491, 19.822], [3.584, 0.221, 15.971], [5.549, 6.788, 23.662], [2.73, 1.167, 21.957], [1.684, 6.485, 22.118], [9.954, 0.661, 16.624], [3.261, 1.155, 18.338], [6.009, 4.314, 24.166], [1.327, 10.1, 20.138], [2.541, 4.816, 19.04], [4.328, 5.611, 15.523], [7.514, 8.181, 19.278], [6.838, 2.828, 23.247], [6.096, 2.369, 15.8], [8.595, 10.218, 15.438], [2.756, 6.507, 15.717], [7.552, 3.51, 16.676], [6.6, 2.765, 20.061], [1.632, 3.078, 20.101], [0.71, 8.143, 18.491], [7.883, 9.059, 17.593], [9.596, 3.521, 12.399], [5.84, 7.683, 12.111], [4.753, 3.979, 16.096], [4.284, 9.493, 11.25], [0.682, 2.121, 17.595], [2.674, 8.233, 15.112], [2.038, 6.275, 17.399], [5.879, 0.888, 18.482], [1.721, 9.717, 14.563], [7.985, 4.665, 14.081], [0.024, 5.056, 16.425], [7.307, 3.11, 13.325], [9.597, 0.319, 18.723], [5.914, 10.064, 16.103], [7.392, 7.969, 15.254], [5.062, 1.095, 15.038]]}, "run_times": ["melt and quench of 2 cells with the learned potential PET-MAD, 64 runs (168 atoms): 2,931 to 5,860 s each on 4 vCPUs (AMD EPYC).", "r²SCAN relaxation, 128 runs (168 atoms): 215 to 11,271 s each on 16 vCPUs (AMD EPYC, Intel Xeon).", "HSE06 single point, 4 runs (168 atoms): 455 to 694 s each on 16 vCPUs (AMD EPYC)."]}